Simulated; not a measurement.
{"formula": "Mg4ZnIn5", "space_group": "P4/mmm", "property": "relaxed structure and formation energy", "method": {"name": "r²SCAN", "program": "dft", "known_error": "On alloys and other crystals with few anions or none in our tests, it missed measured formation enthalpies by 0.05 eV per atom and volumes by 1.5% on average. Its competing phases and elements may have used any of our builds. Put on one zero, their energies agreed within 0.13 meV per atom in nine of ten, but about one magnetic run in fifty ended in another state."}, "notes": ["The hull is built from a list of measured and predicted phases of these elements, in the same method. Most of those were relaxed by a learned potential and then loosely by DFT, which in a few left the potential's cell as it was.", "The states at the Fermi level are averaged over about 0.1 eV.", "A label such as Mg1 counts that element's sites, in the structure's order.", "The formation energy is relative to hcp Mg, hcp Zn and tetragonal In.", "Our list of phases has no other structure of this formula, so none was compared."], "caution": "Some of these results are doubtful; see the notes after them.", "structure": {"cell": {"a": 3.202, "c": 21.615}, "sites": [["Mg", "2g", 0, 0, 0.196], ["Mg", "2g", 0, 0, 0.3983], ["Zn", "1a", 0, 0, 0], ["In", "1d", 0.5, 0.5, 0.5], ["In", "2h", 0.5, 0.5, 0.0925], ["In", "2h", 0.5, 0.5, 0.2971]], "relaxed_in": "r²SCAN", "before_relaxation": {"source": "a calculated one from the Alexandria database", "space_group": "P4/mmm", "cell": {"a": 3.54, "c": 18.557}, "sites": [["Mg", "2g", 0, 0, 0.1939], ["Mg", "2g", 0, 0, 0.3979], ["Zn", "1a", 0, 0, 0], ["In", "1d", 0.5, 0.5, 0.5], ["In", "2h", 0.5, 0.5, 0.091], ["In", "2h", 0.5, 0.5, 0.296]]}}, "values": {"formation_energy_eV_per_atom": -0.077, "energy_above_hull_meV_per_atom": 49, "cohesive_energy_eV_per_atom": 2.11, "band_gap_eV": 0.0, "states_at_fermi_level_per_eV_per_atom": 0.37, "unenhanced_sommerfeld_coefficient_mJ_per_K2_per_mol_of_atoms": 0.87, "density_g_per_cm3": 5.52, "volume_Å3_per_atom": 22.17, "magnetic_order": "none", "dimensions_of_bonding": 3, "is_polar": false, "nearest_neighbours_Å": {"Zn–In": 3.02, "Mg–In": 3.15}, "neighbours": {"Mg1": "8 In (4 at 3.15 and 4 at 3.18 Å) and 4 Mg at 3.20 Å [cuboctahedron]", "Mg2": "8 In (4 at 3.15 and 4 at 3.16 Å) and 4 Mg at 3.20 Å [cuboctahedron]", "Zn": "8 In at 3.02 Å and 4 Zn at 3.20 Å [cuboctahedron]", "In1": "8 Mg at 3.16 Å and 4 In at 3.20 Å [cuboctahedron]", "In2": "4 Zn at 3.02 Å, 4 Mg at 3.18 Å and 4 In at 3.20 Å [cuboctahedron]", "In3": "8 Mg at 3.15 Å and 4 In at 3.20 Å [cuboctahedron]"}, "lowest_mixture_of_other_formulas": [{"formula": "Mg3In4", "space_group": "Cmmm", "share_of_atoms": 0.75, "formation_energy_eV_per_atom": -0.123, "structure_is_by_analogy": true}, {"formula": "MgZn2", "space_group": "P6_3/mmc", "share_of_atoms": 0.15, "formation_energy_eV_per_atom": -0.165, "structure_is_from": "the Materials Project"}, {"formula": "Mg2In5", "space_group": "P4/mbm", "share_of_atoms": 0.1, "formation_energy_eV_per_atom": -0.096, "structure_is_by_analogy": true}], "energy_above_that_mixture_meV_per_atom": 49}, "notes_on_the_results": {"notes": ["DFT reaches this structure both by itself and after a learned potential has taken the relaxation's first steps. No distortion of lower symmetry was looked for, except any that an order of spins or orbitals brings, so the crystal may be unstable against one.", "The crystal's relaxation moved far from the starting structure.", "No moments survive from a start with parallel spins."]}, "run_times": {"relaxation_and_ground_state": ["The learned potential PET-MAD, first guess at the structure, which DFT may not use (10 atoms): 20 s on 4 vCPUs (AMD EPYC).", "r²SCAN single point, 5 runs (10 atoms): from 9 s (144 k-points, light settings) to 18 s (144 k-points, spin-polarised, light settings) on 4 vCPUs (Intel Xeon), summing to 69 s.", "r²SCAN relaxation, 2 runs (10 atoms, 4 steps): 4 s (196 k-points) and 6 s (484 k-points) on 16 vCPUs (AMD EPYC).", "r²SCAN relaxation, 3 runs (10 atoms): from 12 s (64 k-points, 4 steps) to 51 s (162 k-points, 12 steps) on 4 vCPUs (Intel Xeon), summing to 76 s.", "r²SCAN single point with band energies (10 atoms, 196 k-points, bands at 120 k-points): 5 s on 16 vCPUs (AMD EPYC).", "Together these used 15 vCPU-minutes."]}}